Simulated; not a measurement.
{"formula": "CaSiO3", "space_group": "P2_1/c", "property": "point defect", "of": {"defect": "interstitial H"}, "method": {"name": "HSE06 supercell at one k-point, with the atoms held where r²SCAN left them after a search in PBEsol, and corrected for its size", "program": "VASP 6.6.1, with our DFT code for the band gap and the permittivities, and pydefect 0.10.1 for the correction", "known_error": "Hydrogen's levels were 0.09 eV from measured ones on average in eight semiconductors, though in wide gaps it came out deep where a shallow state is also seen."}, "notes": ["Charges from +1 to −1 were calculated, in a supercell of 120 atoms whose images lie 10.2 Å apart. There, at one mean-value k-point, away from Γ, VASP relaxed eleven defect structures with PBEsol, and then, with r²SCAN, the best at each charge that the defect held. A relaxation stops, often at its first step in the second functional, once it is predicted to gain under 4 meV more in the first or 8 meV in the second, and that gain is counted. One that runs out of steps may have up to 50 meV left. The size correction (after Kumagai and Oba) uses a static permittivity of 6.8 to 7.3 by axis.", "Only its likeliest places were calculated, so a lower one may have been missed. Only the nearest neighbours are listed, so longer bonds may be left out.", "The remaining notes are on the crystal's structure and ground state.", "The gap in r²SCAN is typically 20 to 30% too narrow, by our tests."], "caution": "Some of these results are doubtful; see the notes after them.", "structure": {"cell": {"a": 7.075, "b": 7.32, "c": 15.417, "beta": 95.51}, "sites": [["Ca", "4e", 0.0289, 0.1246, 0.2527], ["Ca", "4e", 0.2601, 0.6266, 0.5998], ["Ca", "4e", 0.2632, 0.1218, 0.602], ["Si", "4e", 0.2306, 0.1584, 0.9075], ["Si", "4e", 0.2306, 0.5924, 0.9076], ["Si", "4e", 0.4434, 0.6238, 0.3015], ["O", "4e", 0.0346, 0.6392, 0.8494], ["O", "4e", 0.0358, 0.1124, 0.8479], ["O", "4e", 0.2337, 0.1223, 0.0092], ["O", "4e", 0.2369, 0.6278, 0.0099], ["O", "4e", 0.2725, 0.1242, 0.39], ["O", "4e", 0.2997, 0.6238, 0.2144], ["O", "4e", 0.3299, 0.1253, 0.201], ["O", "4e", 0.4063, 0.6967, 0.8644], ["O", "4e", 0.4076, 0.0556, 0.8642]], "relaxed_in": "r²SCAN", "starting_structure": "a measured one from the Crystallography Open Database"}, "values": {"host_band_gap_eV": 6.71, "stable_charges": [1, -1], "transition_levels": [{"charges": "+1/-1", "above_valence_band_eV": 4.59, "below_conduction_band_eV": 2.12}]}, "ground_state": {"method": "r²SCAN", "program": "our DFT code", "energy_above_hull_meV_per_atom": 0, "magnetic_order": "none"}, "notes_on_the_results": {"notes": ["VASP then ran HSE06 on three of the defect's structures and on the perfect cell, with the atoms held. Those are the states that were stable in r²SCAN or might become so, and the hybrid hasn't tested any other charge. The valence-band top is the perfect cell's highest level, moved by r²SCAN's step from its k-point to the true top, and the gap of 6.7 eV is HSE06's by our DFT code.", "As the Fermi level rises through the gap, the defect's charge goes from +1 to −1. (+1/−1) lies 4.59 eV above the valence-band top and 2.12 eV below the conduction-band bottom. It takes more than one electron at once (negative U), and there the charge 0 lies 1.13 eV higher.", "Counting from the valence-band top, the study from r²SCAN's energies, in the same gap, has (+1/−1) at 4.51 eV.", "At a charge of +1, it has 1 O at 1.03 Å. At a charge of −1, it has 2 Si at 1.62 to 2.35 Å and 1 Ca at 2.45 Å.", "HSE06 often makes so wide a gap too narrow, by a few tenths of an eV or, in the widest, by over 2 eV, so levels may lie further from one edge or both than is given, and one just inside the true gap may be missed."]}, "run_times": {"this_property": ["Our DFT code, r²SCAN single point (60 atoms, 18 k-points): 12 s on 16 vCPUs (AMD EPYC).", "Our DFT code, HSE06 single point with band energies (60 atoms, 8 k-points, bands at 1 k-point): 2.9 min on 32 vCPUs (AMD EPYC).", "Our DFT code, r²SCAN single point with band energies (60 atoms, 24 k-points, bands at 4 k-points): 21 s on 16 vCPUs (AMD EPYC).", "Our DFT code, r²SCAN DFPT Γ-point phonons, permittivity and Born charges with their ground state (60 atoms, 18 k-points, further k-points of its own for the field's response): 5.3 min on 16 vCPUs (AMD EPYC).", "pydefect, finite-size charge corrections, 13 runs: 2 to 3 s each on 4 vCPUs, summing to 33 s.", "Its runs, timed or not, include those on the perfect crystal, and the semilocal search for the defect's structures."]}}